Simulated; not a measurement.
{"formula": "BSb", "space_group": "F-43m", "property": "relaxed structure and ground state", "method": {"name": "vdW-DF2", "program": "VASP 6.6.1", "in_general": "The crystal is relaxed with density functional theory in VASP, a plane-wave PAW code, using vdW-DF2, a nonlocal van der Waals functional, with spin. DFT starts from a learned potential's guess (PET-MAD or PET-OMat) where that lies near the starting structure, and from the starting structure too where the guess goes far. A few collinear magnetic orders are tried wherever a moment survives, and the relaxation keeps the starting symmetry unless such an order lowers it. All this is at 0 K, for perfectly ordered crystals, without zero-point energy, spin–orbit coupling or a Hubbard U. VASP gives the energies, forces and stresses, and our own optimiser moves the atoms and the cell, with the stress corrected for the finite cutoff."}, "values": {"volume_Å3_per_atom": 19.55, "density_g_per_cm3": 5.63, "formation_energy_eV_per_atom": 0.45, "band_gap_eV": 1.03, "least_direct_gap_eV": 1.81, "magnetic_order": "none"}, "structure": {"cell": {"a": 5.387}, "sites": [["B", "4a", 0, 0, 0], ["Sb", "4c", 0.25, 0.25, 0.25]], "relaxed_in": "vdW-DF2", "starting_structure": "a calculated one from the Materials Project", "before_relaxation": {"space_group": "F-43m", "cell": {"a": 5.282}, "sites": [["B", "4a", 0, 0, 0], ["Sb", "4c", 0.25, 0.25, 0.25]]}}, "notes_on_the_results": {"notes": ["Relaxed BSb: space group F-43m, 2 atoms in the primitive cell, 19.55 Å³ per atom, 5.63 g/cm³", "Neighbours: B has 4 Sb at 2.33 Å. Sb has 4 B at 2.33 Å [SbB₄ tetrahedron]. The shortest Sb–Sb distance is 3.81 Å.", "Formation energy: 0.450 eV per atom, from α-rhombohedral B (space group R-3m) and rhombohedral Sb (space group R-3m).", "Magnetism: no moments survive from a start with parallel spins.", "Band gap (vdW-DF2): 1.03 eV, indirect, from Γ to a point near k = (0.85, 0, 0). The least direct gap is 1.81 eV, at Γ. Here k is in the reciprocal axes of the conventional cell."]}, "run_times": {"this_calculation": ["The learned potential PET-MAD, first guess at the structure, which DFT may not use (2 atoms): 13 s on 4 vCPUs (AMD EPYC).", "VASP, vdW-DF2 single point, 2 runs (2 atoms): 11 s (8×8×8 k-mesh) and 15 s (5×5×5 k-mesh, spin-polarised, light settings) on 16 vCPUs (AMD EPYC).", "The learned potential PET-OMat, finite-difference Hessian to precondition DFT's relaxation (2 atoms): 11 s on 4 vCPUs (AMD EPYC).", "VASP, vdW-DF2 relaxation (2 atoms, 5×5×5 k-mesh, 3 steps): 25 s on 16 vCPUs (Intel Xeon).", "VASP, vdW-DF2 single point with band energies (2 atoms, 6×6×6 k-mesh, bands at 82 k-points): 20 s on 16 vCPUs (AMD EPYC).", "Together these used 21 vCPU-minutes."]}}